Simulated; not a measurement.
{"material": "amorphous Hf₈₇Zr₁₃ oxide", "family": "amorphous high-κ oxides", "design": {"base": "Hf", "second": "Zr", "second_percent": 13, "third": null, "third_percent": 0, "fourth": null, "fourth_percent": 0, "nitrogen": 0}, "nominal_atomic_percent": {"Hf": 29.0, "O": 66.67, "Zr": 4.33}, "method": "One cell of this glass, which learned potentials quenched from the melt and DFT then relaxed. One cell's values scatter about the glass's. Springs kept the hot anions from pairing. So fast a quench leaves more disorder than a real glass has, and the composition may really crystallise or unmix. VASP then calculated the cells in r²SCAN+rVV10 at one k-point, without spin. A cell counts as relaxed if no force is over 0.15 eV/Å. A learned potential proposes how the ions follow a strain or a field, and directions in which it slides are pinned. That can leave one cell's modulus a fifth too high. The moduli are Voigt's averages, an upper bound. Neighbours are counted within 1.32 times the cation's usual distance to its three nearest anions, and their means are over the cations. The mean bond length averages each kind of bond's median. The formation energy is from the elements' crystals and molecules, whose runs had their own cutoff and k-meshes, with no correction. The electrons' responses are plain r²SCAN's. The spectrum is of independent electrons on a finer mesh, with the empty bands raised by HSE06's shift. Tauc's line is fitted where α is 30,000 to 200,000 per cm, and no gap is given where it ends well below the cells' lowest transitions. The index is at 633 nm, from ε∞ in a finite field, with that spectrum's dispersion.", "check_against_measurements": {"summary": "Against measurements on dense films and bulk glasses of oxides and oxynitrides, this method's mean error, and its root-mean-square error in a change, were: density 1% low and 5% (45 cases); Young's modulus 18% low and 21% (29 cases); index 1% high and 3% (34 cases); dielectric constant κ 3% low and 37% (76 cases); Tauc gap 13% low and 23% (31 cases, and 1 with no value). Over amorphous materials of all sorts, they were 1% high and 2% for 50 bond lengths, and 1% high and 13% for 53 coordination numbers. No formation energy or thermal conductivity was compared.", "properties": {"density": {"bar": "met", "least_change_taken_as_resolved": "12%"}, "Young's modulus": {"bar": "missed, with an error in a change of 21% (23% among films), against a bar of 11% and 64% for predicting no change", "least_change_taken_as_resolved": "26%"}, "refractive index": {"bar": "missed, with an error in a change of 4.1% among films, against a bar of 3.5% and 19% for predicting no change", "least_change_taken_as_resolved": "7%"}, "dielectric constant κ": {"bar": "missed, with an error in a change of 37% (45% among films), against a bar of 15% and 90% for predicting no change", "least_change_taken_as_resolved": "57%"}, "Tauc gap": {"bar": "missed, with an error in a change of 23%, against a bar of 9% and 39% for predicting no change", "least_change_taken_as_resolved": "26%"}, "mean bond length": {"bar": "missed, with an error in a change of 2.7% among films, against a bar of 2% and 22% for predicting no change", "least_change_taken_as_resolved": "4%"}, "mean coordination number": {"bar": "missed, with an error in a change of 13% (15% among films), against a bar of 10% and 69% for predicting no change", "least_change_taken_as_resolved": "17%"}}}, "atoms_in_the_cell": {"Hf": 29, "O": 68, "Zr": 5}, "density_g_per_cm3": 8.555, "youngs_modulus_gpa": 150.629, "mean_coordination": 6.412, "mean_bond_length_angstrom": 2.121, "formation_energy_ev_per_atom": -3.71, "static_dielectric_constant": 19.151, "refractive_index": 2.071, "tauc_gap_ev": 5.329, "bulk_modulus_gpa": 139.155, "shear_modulus_gpa": 57.074, "electronic_dielectric_constant": 4.163, "hse06_gap_between_levels_at_gamma_ev": 5.211, "failures": [], "structure_from_the_learned_potential": {"cubic_cell_side_angstrom": 10.978, "positions_angstrom": {"Hf": [[7.753, 2.277, 2.939], [10.479, 6.672, 9.585], [7.973, 8.996, 4.594], [4.012, 3.222, 2.599], [2.291, 1.956, 10.764], [1.365, 9.489, 9.53], [7.352, 7.104, 9.817], [3.005, 2.772, 6.104], [8.195, 3.66, 9.232], [10.881, 1.525, 8.528], [0.727, 3.044, 2.892], [9.25, 5.186, 1.558], [9.427, 3.337, 6.027], [7.873, 10.838, 10.361], [2.309, 10.797, 2.197], [5.612, 1.648, 0.566], [6.736, 5.761, 3.819], [1.566, 7.738, 1.227], [6.104, 3.831, 6.416], [5.008, 10.947, 8.838], [5.17, 5.928, 0.996], [5.062, 7.373, 6.293], [0.66, 0.805, 5.575], [9.947, 1.733, 0.558], [10.05, 8.938, 7.247], [2.119, 5.14, 10.676], [9.4, 8.735, 1.212], [4.076, 7.552, 9.255], [4.875, 3.76, 9.414]], "O": [[7.675, 1.274, 1.067], [10.944, 2.598, 4.754], [5.38, 0.58, 6.962], [2.243, 7.524, 10.136], [2.324, 8.708, 2.852], [4.974, 4.866, 2.961], [0.709, 9.831, 6.167], [10.637, 10.363, 8.609], [1.646, 0.534, 9.492], [7.117, 10.758, 8.504], [8.804, 5.585, 9.151], [9.611, 7.961, 5.377], [9.884, 3.392, 7.994], [9.74, 2.414, 2.438], [7.595, 2.604, 7.252], [1.342, 2.035, 7.125], [8.122, 1.888, 4.831], [10.958, 8.423, 10.735], [3.916, 10.666, 3.327], [3.366, 6.881, 7.367], [3.552, 9.545, 8.881], [9.873, 1.174, 6.669], [9.077, 3.698, 0.186], [0.971, 5.417, 8.838], [4.884, 2.497, 5.081], [0.942, 1.371, 1.513], [2.805, 0.653, 5.661], [10.855, 7.728, 2.394], [2.737, 3.523, 9.654], [0.337, 5.856, 0.387], [5.441, 7.637, 10.697], [8.985, 7.941, 8.617], [0.598, 7.837, 8.09], [4.06, 9.006, 5.57], [9.693, 10.677, 0.516], [2.364, 4.588, 6.001], [2.495, 2.79, 3.887], [1.354, 7.291, 5.169], [10.839, 4.866, 2.863], [8.547, 9.483, 2.826], [7.778, 4.485, 5.362], [7.858, 8.909, 10.797], [6.295, 6.892, 2.252], [1.088, 10.831, 3.807], [4.247, 1.57, 9.763], [6.683, 5.377, 10.734], [6.63, 7.592, 4.942], [6.535, 2.605, 9.986], [7.654, 4.216, 2.564], [8.698, 6.391, 3.327], [0.346, 2.544, 10.287], [8.915, 6.818, 0.416], [5.845, 10.787, 10.74], [4.735, 3.639, 0.64], [3.57, 1.305, 1.31], [6.402, 4.612, 8.246], [5.343, 5.519, 5.551], [5.901, 7.636, 8.091], [6.655, 10.621, 4.845], [9.036, 1.489, 9.625], [2.005, 9.717, 0.529], [8.549, 9.94, 6.319], [10.595, 5.225, 5.857], [4.055, 5.591, 9.889], [4.368, 3.261, 7.495], [3.028, 6.288, 1.255], [2.144, 3.682, 1.351], [5.717, 2.017, 2.618]], "Zr": [[4.735, 0.343, 4.947], [1.457, 6.001, 6.919], [7.526, 0.644, 6.566], [2.165, 9.126, 4.829], [10.512, 6.522, 4.267]]}}, "structure_relaxed_by_dft": {"cubic_cell_side_angstrom": 10.926, "positions_angstrom": {"Hf": [[7.71, 2.259, 2.927], [10.413, 6.624, 9.54], [7.951, 8.964, 4.546], [3.999, 3.182, 2.626], [2.279, 1.929, 10.712], [1.343, 9.439, 9.46], [7.305, 7.056, 9.747], [2.98, 2.751, 6.088], [8.14, 3.637, 9.202], [10.82, 1.527, 8.491], [0.724, 3.027, 2.882], [9.215, 5.176, 1.562], [9.394, 3.367, 6.017], [7.841, 10.78, 10.278], [2.259, 10.737, 2.175], [5.578, 1.6, 0.573], [6.708, 5.743, 3.809], [1.559, 7.69, 1.211], [6.07, 3.817, 6.383], [4.983, 10.894, 8.769], [5.153, 5.871, 0.996], [5.064, 7.349, 6.274], [0.634, 0.808, 5.549], [9.89, 1.722, 0.562], [9.994, 8.885, 7.198], [2.095, 5.099, 10.621], [9.343, 8.688, 1.181], [4.052, 7.506, 9.218], [4.855, 3.728, 9.377]], "O": [[7.642, 1.265, 1.051], [10.879, 2.607, 4.743], [5.354, 0.613, 6.904], [2.227, 7.472, 10.091], [2.256, 8.667, 2.837], [4.959, 4.837, 2.955], [0.71, 9.791, 6.154], [10.539, 10.317, 8.57], [1.629, 0.533, 9.417], [7.081, 10.699, 8.428], [8.748, 5.555, 9.074], [9.565, 7.924, 5.344], [9.852, 3.395, 7.978], [9.688, 2.412, 2.442], [7.569, 2.62, 7.232], [1.323, 2.039, 7.092], [8.071, 1.93, 4.826], [10.895, 8.372, 10.681], [3.803, 10.546, 3.386], [3.375, 6.843, 7.343], [3.524, 9.497, 8.837], [9.802, 1.188, 6.641], [9.038, 3.684, 0.195], [0.973, 5.391, 8.799], [4.841, 2.517, 5.021], [0.921, 1.357, 1.502], [2.776, 0.621, 5.644], [10.782, 7.673, 2.364], [2.727, 3.493, 9.603], [0.319, 5.812, 0.397], [5.425, 7.577, 10.651], [8.929, 7.901, 8.571], [0.598, 7.807, 8.061], [4.094, 8.998, 5.587], [9.653, 10.622, 0.483], [2.384, 4.578, 5.963], [2.464, 2.746, 3.895], [1.378, 7.286, 5.148], [10.809, 4.85, 2.866], [8.554, 9.497, 2.802], [7.752, 4.502, 5.346], [7.806, 8.859, 10.733], [6.305, 6.859, 2.221], [1.044, 10.801, 3.788], [4.212, 1.541, 9.728], [6.653, 5.294, 10.672], [6.598, 7.576, 4.91], [6.495, 2.543, 9.916], [7.61, 4.189, 2.558], [8.67, 6.37, 3.304], [0.35, 2.546, 10.246], [8.868, 6.768, 0.382], [5.819, 10.71, 10.659], [4.726, 3.578, 0.656], [3.549, 1.266, 1.328], [6.354, 4.607, 8.207], [5.319, 5.498, 5.525], [5.898, 7.622, 8.066], [6.651, 10.598, 4.783], [8.981, 1.505, 9.578], [1.979, 9.67, 0.505], [8.524, 9.902, 6.263], [10.567, 5.23, 5.846], [4.035, 5.551, 9.864], [4.355, 3.214, 7.466], [3.017, 6.245, 1.256], [2.148, 3.648, 1.365], [5.68, 1.945, 2.633]], "Zr": [[4.742, 0.355, 4.907], [1.46, 5.992, 6.877], [7.522, 0.663, 6.52], [2.208, 9.158, 4.813], [10.507, 6.521, 4.231]]}}, "run_times": ["melt and quench on the learned potential PET-MAD-S 1.6 (with VASP's single points, to correct its pressure), 6 runs (99 to 102 atoms): 4,209 to 8,141 s each on 4 vCPUs (AMD EPYC, Intel Xeon).", "r²SCAN+rVV10 relaxation in VASP, 6 runs (99 to 102 atoms): 254 to 940 s each on 16 vCPUs (AMD EPYC, Intel Xeon).", "r²SCAN response to a field in VASP, 4 runs (99 to 102 atoms): 921 to 1,186 s each on 16 vCPUs (AMD EPYC, Intel Xeon).", "r²SCAN+rVV10 force constants in VASP, 4 runs (99 to 102 atoms): 488 to 1,059 s each on 16 vCPUs (AMD EPYC, Intel Xeon).", "r²SCAN+rVV10 elastic constants in VASP, 6 runs (99 to 102 atoms): 824 to 1,616 s each on 16 vCPUs (AMD EPYC, Intel Xeon).", "HSE06 levels in VASP, 4 runs (99 to 102 atoms): 226 to 343 s each on 16 vCPUs (AMD EPYC).", "r²SCAN optical spectrum in VASP, 4 runs (99 to 102 atoms): 617 to 1,105 s each on 16 vCPUs (AMD EPYC, Intel Xeon)."]}